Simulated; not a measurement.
{"material": "amorphous SiO₂/largely crystalline HfO₂ with an oxide layer of Te, at 10.9×10¹⁴ cations/cm²", "family": "thinner and thicker dipole layers between amorphous silica and largely crystalline hafnia", "design": {"dopant": "Te", "codopant": null, "share": 50, "cations": 12}, "added_cations_1e14_per_cm2": {"Te": 10.88}, "method": "Learned potentials made this structure. NEP89 quenched the two films, and PET-MAD relaxed them, and then, with every mass set to 25 u, melted the middle of the stack at 5000 K, held it at 3200 K for 4.5 ps, cooled it to 1400 K in 9 ps and then to 100 K, and relaxed it. r²SCAN at 500 eV (PAW, Γ point, dipole correction) then relaxed it for up to 12 steps, towards 0.12 eV/Å. Atoms tagged 0 stayed where the potentials put them, and those tagged 2 moved as one body. The undoped stacks' and crystalline oxides' values were calculated beforehand in the DFT code, with the same PAW files. A threshold shift is the vacuum step of a blank, which is the same stack with a layer of HfO₂, less this stack's. The blank's layer has as many cations as this one. What HSE06 adds to the blank is taken from a blank with eight. No cell was tested for whether bonds still join the silica to the hafnia.", "check_against_measurements": "At this dose the method failed its check. With La, Al and Y, mean shifts from the blank were 0.37 V off, where predicting no shift gives 0.29, though the three came out in the measured order. From the stack with no layer, which wasn't the check's zero, they were 0.20 V off. The measured values were interpolated or scaled from other doses, and the other elements and quantities are unchecked at this one. No measured shift was compared for Te.", "limits": "There is no silicon channel, gate metal or fixed charge, and the layer was put at the interface by hand. The potentials have no explicit long-range electrostatics. PET-MAD's energies favour large dipoles more than r²SCAN's do, so it probably exaggerates differences between layers. The slab's free faces can set its gap. The melt's height is fixed by an assumed volume for each oxide, which the added thickness mostly repeats.", "note": "This is one small glass. Its step scatters from glass to glass by 0.6 to 1.2 V, depending on the layer, so only the mean of many is a prediction. A state's shares are as the DFT code divides it among the atoms, and another division would give other shares.", "zero_of_the_shifts": "The blank only adds HfO₂ to HfO₂, which should shift nothing, yet its vacuum step lies 0.41 ± 0.05 V from that of the stack with no layer, for an unknown cause. So the zero of these shifts is unsure by about that much, and those from the blank were mostly more negative than the measured ones.", "threshold_shift_of_all_cells_V": {"mean": -0.941, "standard_error": 0.08, "cells": 128, "mean_from_the_stack_with_no_layer": -0.531}, "r2SCAN": {"vacuum_step_hafnia_less_silica_eV": -0.553, "slab_gap_eV": 3.278, "highest_filled_state_shares": {"O": 0.93, "Si": 0.0, "Hf": 0.05, "Te": 0.01}, "lowest_empty_state_shares": {"O": 0.45, "Si": 0.0, "Hf": 0.03, "Te": 0.52}, "threshold_shift_V": -0.917, "largest_force_left_eV_per_angstrom": 1.259, "dopants": {"Te": {"effective_coordination_number": 3.26, "oxygen_bond_angstrom": 1.929, "share_of_its_oxygens_on_Si": 0.19, "share_of_its_oxygens_on_Hf": 0.47}}, "Si_O_Si_bridges": 43, "oxygens_on_one_Si": 10, "O_O_bonds": 0}, "structure_from_the_learned_potentials": {"cell_angstrom": [10.5, 10.5, 32.0], "elements": "O O O O O Si Si O Si Si Si O Si Si O O O Si O Si Si O O Si Si Si O O O O O Si O O O O O O O O Si O O O Si O O O O O O O O Si O O O Si Si O Si Si Si O Si O Si O O O O O Hf O O O Hf O Hf O O O O O O O Hf O O O Hf Hf O O O O Hf O O O O O O Hf Hf O Hf O Hf O O Hf O O Hf Hf O O Hf O Hf O Hf O Hf O Hf O O Hf O Hf O O Hf O O O O O O O Hf Hf O O O Te O O O O Te Te Te O O O O O O O Te O O O O Te O O O Te Te O O O Te Te Te Te", "tags": "101011000000111100101101001100010011001110100001010111001011010010110110211222221212112212212221212111111112222111222112211211122212121221211211111111111111111111111111111111111111", "positions_angstrom": [[0.318, 5.302, 12.279], [6.463, 9.793, 5.363], [8.05, 5.692, 12.432], [7.145, 3.904, 5.744], [8.803, 6.104, 19.584], [9.398, 0.708, 9.145], [5.062, 9.721, 6.201], [4.737, 3.018, 6.287], [2.286, 0.317, 6.281], [1.471, 7.931, 7.55], [6.609, 5.971, 8.636], [3.157, 4.156, 8.017], [1.385, 6.293, 11.552], [9.311, 4.755, 11.983], [1.377, 8.248, 9.118], [2.659, 6.548, 12.526], [5.326, 6.929, 8.262], [5.747, 4.28, 6.479], [0.452, 7.621, 11.333], [3.699, 2.698, 7.477], [0.724, 8.936, 10.403], [2.744, 3.198, 10.321], [3.79, 0.089, 5.645], [3.987, 5.954, 13.26], [8.681, 3.822, 6.312], [6.807, 9.943, 8.63], [9.996, 9.912, 9.949], [4.274, 8.961, 11.599], [4.597, 8.189, 6.091], [6.177, 4.528, 8.03], [0.676, 4.201, 8.656], [4.1, 2.258, 10.272], [8.748, 3.639, 7.932], [8.982, 10.395, 5.424], [9.168, 3.401, 12.827], [6.764, 5.995, 10.216], [1.889, 9.407, 6.992], [8.011, 6.479, 7.916], [9.851, 2.11, 9.839], [7.752, 0.666, 9.187], [2.164, 4.338, 9.302], [4.516, 2.015, 8.696], [0.657, 0.833, 17.871], [9.978, 0.842, 7.64], [9.97, 1.032, 6.024], [5.452, 10.163, 7.74], [8.366, 7.775, 5.601], [3.68, 0.907, 11.036], [2.732, 6.909, 7.297], [1.726, 9.813, 11.308], [0.962, 0.732, 5.417], [3.066, 10.443, 13.494], [2.596, 4.92, 16.546], [3.192, 10.147, 11.883], [9.45, 2.54, 5.665], [2.49, 1.681, 7.154], [6.633, 7.885, 12.135], [7.912, 9.303, 5.942], [5.883, 9.149, 11.431], [6.358, 9.08, 9.896], [9.066, 6.73, 6.656], [6.679, 6.29, 11.787], [4.341, 6.862, 6.952], [4.889, 5.607, 6.047], [8.362, 10.495, 19.796], [9.337, 5.275, 5.974], [9.752, 3.612, 9.187], [6.304, 0.037, 12.13], [0.046, 7.358, 6.986], [2.044, 5.697, 10.184], [9.189, 4.542, 10.38], [7.828, 9.237, 7.576], [9.634, 9.368, 25.097], [0.827, 7.576, 21.073], [1.773, 5.435, 21.933], [0.246, 0.619, 24.818], [6.965, 7.618, 26.188], [5.814, 2.368, 26.627], [4.374, 2.366, 25.108], [3.006, 9.36, 26.57], [9.61, 4.094, 21.217], [0.561, 5.869, 26.633], [2.312, 9.073, 18.557], [5.814, 5.872, 26.627], [6.796, 9.333, 22.768], [6.956, 0.085, 20.601], [6.966, 4.119, 26.193], [3.004, 5.863, 26.581], [9.395, 9.448, 22.879], [0.247, 4.117, 24.821], [9.631, 2.369, 25.1], [2.601, 7.424, 22.478], [2.968, 0.617, 24.622], [5.494, 4.116, 24.811], [3.005, 2.359, 26.586], [3.983, 5.921, 23.04], [9.632, 5.869, 25.096], [4.165, 2.296, 23.039], [0.562, 2.366, 26.637], [1.344, 0.589, 20.916], [1.302, 5.69, 18.842], [8.378, 7.687, 14.787], [1.774, 2.567, 22.486], [2.922, 0.623, 22.46], [5.321, 9.331, 21.242], [0.999, 3.388, 19.77], [7.591, 4.504, 18.378], [5.495, 7.615, 24.802], [4.377, 5.865, 25.107], [2.971, 7.604, 24.622], [8.253, 2.372, 26.565], [7.86, 0.625, 22.573], [8.238, 0.542, 18.344], [6.795, 5.693, 22.697], [1.714, 7.614, 26.207], [1.712, 4.114, 26.213], [8.222, 4.118, 24.608], [4.181, 0.441, 20.935], [3.26, 4.074, 22.499], [8.221, 0.623, 24.608], [6.962, 0.619, 26.191], [5.155, 8.911, 19.073], [0.217, 2.358, 21.336], [8.253, 9.369, 26.558], [0.263, 5.67, 20.617], [6.912, 7.748, 20.744], [9.423, 1.376, 16.965], [2.969, 4.106, 24.629], [0.563, 9.366, 26.634], [4.378, 9.365, 25.099], [0.189, 7.781, 16.463], [1.714, 0.614, 26.209], [5.363, 2.825, 11.09], [0.25, 7.619, 24.812], [7.762, 7.36, 22.624], [5.814, 9.368, 26.621], [8.254, 5.872, 26.56], [5.89, 3.38, 18.323], [8.224, 7.616, 24.605], [1.711, 9.317, 22.735], [9.26, 0.865, 20.894], [5.492, 0.618, 24.806], [7.992, 4.11, 22.46], [0.215, 9.45, 21.387], [8.453, 5.888, 16.933], [2.963, 0.341, 16.357], [0.602, 0.13, 14.818], [7.757, 9.52, 14.432], [9.174, 9.081, 19.936], [8.847, 3.104, 17.759], [7.191, 3.996, 20.387], [6.162, 2.264, 13.811], [10.322, 1.914, 13.539], [2.154, 9.667, 15.05], [5.674, 2.784, 20.172], [6.044, 9.121, 15.223], [9.416, 2.264, 23.001], [6.897, 2.368, 22.373], [5.287, 5.655, 12.33], [6.324, 6.213, 18.491], [4.172, 9.365, 22.983], [2.781, 2.707, 17.855], [3.692, 7.747, 18.819], [8.437, 10.456, 15.867], [3.732, 7.892, 20.907], [9.361, 6.102, 22.794], [9.868, 2.458, 15.271], [3.966, 3.865, 15.742], [8.941, 0.782, 13.056], [4.43, 7.13, 14.295], [3.527, 4.563, 13.973], [9.698, 6.505, 15.642], [7.618, 7.53, 18.984], [4.068, 7.904, 16.747], [4.32, 3.959, 20.743], [5.34, 5.086, 16.032], [1.301, 3.996, 17.92], [2.49, 0.624, 18.281], [5.569, 7.236, 15.855], [6.833, 1.973, 12.175]]}, "structure_after_r2SCAN": {"cell_angstrom": [10.5, 10.5, 32.0], "elements": "O O O O O Si Si O Si Si Si O Si Si O O O Si O Si Si O O Si Si Si O O O O O Si O O O O O O O O Si O O O Si O O O O O O O O Si O O O Si Si O Si Si Si O Si O Si O O O O O Hf O O O Hf O Hf O O O O O O O Hf O O O Hf Hf O O O O Hf O O O O O O Hf Hf O Hf O Hf O O Hf O O Hf Hf O O Hf O Hf O Hf O Hf O Hf O O Hf O Hf O O Hf O O O O O O O Hf Hf O O O Te O O O O Te Te Te O O O O O O O Te O O O O Te O O O Te Te O O O Te Te Te Te", "tags": "101011000000111100101101001100010011001110100001010111001011010010110110211222221212112212212221212111111112222111222112211211122212121221211211111111111111111111111111111111111111", "positions_angstrom": [[0.353, 5.281, 12.254], [6.463, 9.793, 5.363], [8.105, 5.745, 12.395], [7.145, 3.904, 5.744], [8.605, 6.571, 19.472], [9.404, 0.694, 9.153], [5.062, 9.721, 6.201], [4.737, 3.018, 6.287], [2.286, 0.317, 6.281], [1.471, 7.931, 7.55], [6.609, 5.971, 8.636], [3.157, 4.156, 8.017], [1.458, 6.26, 11.58], [9.337, 4.758, 11.968], [1.343, 8.214, 9.113], [2.729, 6.382, 12.571], [5.326, 6.929, 8.262], [5.747, 4.28, 6.479], [0.568, 7.628, 11.397], [3.699, 2.698, 7.477], [0.727, 8.92, 10.405], [2.724, 3.19, 10.31], [3.79, 0.089, 5.645], [4.081, 5.984, 13.41], [8.681, 3.822, 6.312], [6.807, 9.943, 8.63], [9.98, 9.878, 9.938], [4.267, 8.963, 11.534], [4.597, 8.189, 6.091], [6.177, 4.528, 8.03], [0.676, 4.201, 8.656], [4.098, 2.274, 10.278], [8.748, 3.639, 7.932], [8.982, 10.395, 5.424], [9.179, 3.405, 12.797], [6.719, 5.976, 10.226], [1.889, 9.407, 6.992], [8.011, 6.479, 7.916], [9.87, 2.104, 9.828], [7.752, 0.665, 9.178], [2.166, 4.344, 9.3], [4.516, 2.015, 8.696], [0.259, 1.176, 17.881], [9.978, 0.842, 7.64], [9.97, 1.032, 6.024], [5.452, 10.163, 7.74], [8.366, 7.775, 5.601], [3.699, 0.905, 10.997], [2.732, 6.909, 7.297], [1.734, 9.867, 11.212], [0.962, 0.732, 5.417], [3.042, 10.421, 13.434], [3.18, 5.223, 16.984], [3.192, 10.152, 11.833], [9.45, 2.54, 5.665], [2.49, 1.681, 7.154], [6.634, 7.909, 12.103], [7.912, 9.303, 5.942], [5.872, 9.138, 11.361], [6.369, 9.008, 9.836], [9.066, 6.73, 6.656], [6.692, 6.306, 11.803], [4.341, 6.862, 6.952], [4.889, 5.607, 6.047], [8.069, 10.911, 19.572], [9.337, 5.275, 5.974], [9.754, 3.609, 9.187], [6.312, 0.08, 11.914], [0.046, 7.358, 6.986], [2.071, 5.708, 10.169], [9.195, 4.554, 10.362], [7.828, 9.237, 7.576], [9.338, 9.742, 24.886], [0.609, 8.003, 20.89], [1.428, 5.841, 21.902], [-0.049, 0.992, 24.606], [6.67, 7.991, 25.977], [5.518, 2.742, 26.416], [4.079, 2.74, 24.896], [2.71, 9.733, 26.358], [9.287, 4.496, 21.175], [0.266, 6.242, 26.422], [1.866, 9.339, 18.446], [5.519, 6.245, 26.416], [6.478, 9.718, 22.585], [6.676, 0.43, 20.397], [6.67, 4.492, 25.982], [2.709, 6.236, 26.37], [9.084, 9.838, 22.63], [-0.048, 4.49, 24.609], [9.336, 2.742, 24.888], [2.316, 7.835, 22.307], [2.673, 0.99, 24.411], [5.199, 4.49, 24.6], [2.71, 2.732, 26.375], [3.715, 6.304, 22.82], [9.337, 6.242, 24.885], [3.847, 2.688, 22.826], [0.267, 2.739, 26.426], [1.062, 1.003, 20.671], [1.367, 6.184, 18.945], [8.102, 8.009, 14.818], [1.454, 2.955, 22.26], [2.623, 1.036, 22.252], [5.016, 9.696, 21.026], [0.482, 3.962, 19.586], [7.16, 4.888, 17.979], [5.2, 7.988, 24.59], [4.081, 6.238, 24.895], [2.676, 7.978, 24.41], [7.957, 2.745, 26.354], [7.567, 0.961, 22.372], [7.872, 1.033, 18.148], [6.564, 6.078, 22.474], [1.418, 7.987, 25.995], [1.417, 4.487, 26.002], [7.926, 4.492, 24.397], [3.899, 0.825, 20.758], [2.943, 4.48, 22.313], [7.926, 0.996, 24.397], [6.667, 0.992, 25.979], [4.782, 9.322, 18.884], [-0.121, 2.767, 21.134], [7.958, 9.742, 26.346], [-0.091, 6.096, 20.584], [6.656, 8.178, 20.521], [9.141, 1.804, 16.817], [2.674, 4.479, 24.418], [0.268, 9.739, 26.423], [4.083, 9.738, 24.888], [0.186, 7.786, 15.982], [1.419, 0.988, 25.997], [5.312, 2.873, 11.139], [-0.046, 7.992, 24.601], [7.506, 7.773, 22.41], [5.519, 9.742, 26.409], [7.958, 6.246, 26.349], [5.416, 3.727, 18.026], [7.928, 7.99, 24.394], [1.39, 9.76, 22.56], [8.954, 1.279, 20.656], [5.197, 0.992, 24.594], [7.6, 4.415, 22.245], [-0.05, 9.836, 21.154], [8.348, 6.336, 16.874], [2.312, 0.602, 16.084], [0.38, -0.058, 14.144], [7.626, 9.832, 14.307], [8.905, 9.507, 19.668], [8.517, 3.572, 17.314], [6.859, 4.287, 20.034], [6.396, 2.038, 13.768], [10.373, 1.852, 13.342], [1.905, 9.686, 14.856], [5.327, 3.12, 19.925], [5.858, 9.555, 15.115], [9.078, 2.595, 22.792], [6.535, 2.704, 22.058], [5.366, 5.647, 12.462], [6.108, 6.618, 18.35], [3.845, 9.674, 22.75], [2.495, 2.929, 18.058], [3.344, 8.114, 18.68], [8.319, 10.756, 15.723], [3.433, 8.235, 20.683], [9.174, 6.676, 22.447], [10.09, 2.415, 15.09], [4.403, 4.03, 16.146], [8.905, 0.85, 12.797], [4.442, 7.403, 14.188], [3.761, 4.727, 14.37], [9.412, 6.691, 15.402], [7.424, 7.908, 18.797], [3.744, 8.475, 16.512], [4.046, 4.314, 20.572], [5.91, 5.162, 15.967], [1.416, 4.587, 17.913], [2.116, 0.875, 18.09], [5.351, 7.854, 15.81], [6.921, 1.99, 12.041]]}, "run_times": ["melt and quench of 2 cells with the learned potential PET-MAD, 64 runs (180 atoms): 2,871 to 10,060 s each on 4 vCPUs (AMD EPYC, Intel Xeon).", "r²SCAN relaxation, 128 runs (180 atoms): 181 to 1,734 s each on 16 vCPUs (AMD EPYC, Intel Xeon).", "HSE06 single point, 4 runs (180 atoms): 1,315 to 2,470 s each on 16 vCPUs (Intel Xeon)."]}